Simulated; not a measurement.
{"formula": "Ca2Mg3Pd2", "space_group": "C2/m", "property": "Bader charges", "method": {"name": "r²SCAN, with Bader's analysis of the density", "program": "our DFT code", "known_error": "In our tests on over 100 crystals, our DFT code's and VASP's mean charges of an element differed by 0.01 e in the median, and by about 0.3 e at most, in perchlorates, where our DFT code's match a calculation with all the electrons."}, "notes": ["Sites are numbered by element in the order of the structure's list, and are given only where an element's atoms differ by 0.05 e or more.", "A Bader charge is not an oxidation state: in a salt it's usually smaller, and in an alloy it also counts how the atoms share the space.", "Our own script averages the atoms' charges, and gives any maximum of the density on a bond between two like atoms of a non-metal or metalloid to those atoms.", "Electrons between the atoms, as in an electride, count as an atom's unless the density has a maximum there."], "values": {"mean_charges_e": {"Ca": 1.32, "Mg": 1.06, "Pd": -2.9}, "charges_of_unlike_sites_e": {"Mg1": 1.27, "Mg2": 0.95}, "mean_basin_volumes_Å3": {"Ca": 15.8, "Mg": 13.0, "Pd": 44.6}}, "structure": {"cell": {"a": 10.622, "b": 4.286, "c": 7.676, "beta": 114.03}, "sites": [["Ca", "4i", 0.3558, 0, 0.2117], ["Mg", "2a", 0, 0, 0], ["Mg", "4i", 0.1394, 0, 0.4386], ["Pd", "4i", 0.3602, 0, 0.7945]], "relaxed_in": "r²SCAN", "starting_structure": "a calculated one from the Alexandria database"}, "ground_state": {"method": "r²SCAN", "program": "our DFT code", "energy_above_hull_meV_per_atom": 8, "magnetic_order": "none"}, "run_times": {"this_property": ["Our DFT code, r²SCAN single point with Bader charges (7 atoms, 576 k-points): 9 s on 16 vCPUs (AMD EPYC)."]}}